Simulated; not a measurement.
{"formula": "Sc2Mn2GeSiC", "space_group": "Cm", "property": "plasma frequency and Fermi velocity", "method": {"name": "r²SCAN", "program": "The DFT code and BoltzTraP2 26.3.1", "known_error": "In our tests on 28 metals, its plasma frequencies missed the measured ones by 13% in the median and were mostly too high, most of all in the magnets Fe and FeSn, at 1.7 and 2.6 times the measured."}, "notes": ["BoltzTraP2 interpolated the bands from 580 irreducible k-points. The sums over the Fermi surface are at 300 K, without spin–orbit coupling. The plasma frequency is Drude's, unscreened. All electrons are taken to have one mean free path λ, which isn't calculated. Correlations that make electrons heavier are left out.", "These are the figures of the magnetic order that is given, and can change much with that order.", "The remaining notes are on the crystal's structure and ground state.", "r²SCAN can give a metal moments that are too large, or that the real one lacks, and can choose the wrong order."], "values": {"plasma_frequency_eV": 2.22, "rms_fermi_velocity_1e5_m_per_s": 2.45, "resistivity_times_mean_free_path_1e-16_ohm_m2": 26.3, "lowest_plasma_frequency_eV": 1.42, "highest_plasma_frequency_eV": 2.98, "resistivity_times_mean_free_path_along_best_axis_1e-16_ohm_m2": 15.4, "resistivity_times_mean_free_path_along_worst_axis_1e-16_ohm_m2": 57.2, "spin_polarisation_of_current_percent": -3}, "structure": {"cell": {"a": 10.533, "b": 3.614, "c": 6.738, "beta": 125.88}, "sites": [["Sc", "2a", 0, 0, 0], ["Sc", "2a", 0.1285, 0, 0.5582], ["Mn", "2a", 0.361, 0, 0.1905], ["Mn", "2a", 0.7627, 0, 0.3547], ["Ge", "2a", 0.4268, 0, 0.6178], ["Si", "2a", 0.7077, 0, 0.9451], ["C", "2a", 0.5618, 0, 0.2762]], "relaxed_in": "r²SCAN", "starting_structure": "a calculated one from the Open Quantum Materials Database"}, "ground_state": {"method": "r²SCAN", "program": "dft", "energy_above_hull_meV_per_atom": 24, "magnetic_order": "ferrimagnetic"}, "notes_on_the_results": {"notes": ["The plasma frequency is 2.98 eV along b, 1.96 at 16° from the normal to the ab plane and 1.42 at 16° from a, with a root mean square of 2.22.", "The resistivity times λ is 15.4 × 10⁻¹⁶ Ω m² along b, 32.0 at 15° from the normal to the ab plane and 57.2 at 15° from a, with a harmonic mean of 26.3.", "The mean plasma frequency is 1.54 eV for the majority spin and 1.59 eV for the minority spin, which add in squares. In these sums the two spins have 0.27 and 0.20 states per eV and atom, with root-mean-square velocities of 2.25 and 2.68 × 10⁵ m/s. With one relaxation time, the current's spin polarisation is 3%, in favour of the minority spin."]}, "run_times": {"this_property": ["r²SCAN single point with band energies, 3 runs (7 atoms, 882 k-points, spin-polarised): from 26 s (bands at 205 k-points) to 58 s (bands at 580 k-points) on 16 vCPUs (AMD EPYC), summing to 2.1 min.", "BoltzTraP2, band interpolation and Boltzmann transport, 2 runs (7 atoms, 8 bands): 5 s (205 irreducible k-points) and 6 s (580 irreducible k-points) on 4 vCPUs (Intel Xeon).", "Together these used 35 vCPU-minutes."]}}